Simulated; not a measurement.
{"formula": "C16H28N6O18P4Zn2", "space_group": "P-1", "property": "Bader charges", "method": {"name": "r²SCAN+rVV10, with Bader's analysis of the density", "program": "our DFT code", "known_error": "In our tests on over 100 crystals, our DFT code's and VASP's mean charges of an element differed by 0.01 e in the median, and by about 0.3 e at most, in perchlorates, where our DFT code's match a calculation with all the electrons."}, "notes": ["Sites are numbered by element in the order of the structure's list, and are given only where an element's atoms differ by 0.05 e or more.", "A Bader charge is not an oxidation state: in a salt it's usually smaller, and in an alloy it also counts how the atoms share the space.", "Our own script averages the atoms' charges, and gives any maximum of the density on a bond between two like atoms of a non-metal or metalloid to those atoms.", "The remaining notes are on the crystal's structure and ground state.", "The gap in r²SCAN+rVV10 is typically 20 to 30% too narrow, by our tests."], "structure": {"cell": {"a": 8.77, "b": 8.834, "c": 10.054, "alpha": 76.34, "beta": 71.02, "gamma": 68.49}, "sites": [["N", "2i", 0.0154, 0.1534, 0.2109], ["N", "2i", 0.1527, 0.0541, 0.0133], ["N", "2i", 0.447, 0.4946, 0.1501], ["H", "2i", 0.0345, 0.5916, 0.8675], ["H", "2i", 0.0272, 0.7671, 0.5983], ["H", "2i", 0.0394, 0.9662, 0.5874], ["H", "2i", 0.1104, 0.8934, 0.2098], ["H", "2i", 0.1388, 0.2804, 0.8733], ["H", "2i", 0.2196, 0.9658, 0.941], ["H", "2i", 0.2485, 0.5907, 0.0499], ["H", "2i", 0.2709, 0.3898, 0.1455], ["H", "2i", 0.3488, 0.5218, 0.6319], ["H", "2i", 0.3738, 0.389, 0.8776], ["H", "2i", 0.3842, 1.0167, 0.3607], ["H", "2i", 0.3747, 0.5469, 0.2435], ["H", "2i", 0.4619, 0.7229, 0.0359], ["H", "2i", 0.4686, 0.6193, 0.8248], ["Zn", "2i", 0.2854, 0.2586, 0.5373], ["C", "2i", 0.0229, 0.285, 0.1062], ["C", "2i", 0.0233, 0.4814, 0.4233], ["C", "2i", 0.0734, 0.8404, 0.6394], ["C", "2i", 0.095, 0.0152, 0.1518], ["C", "2i", 0.1089, 0.222, 0.9813], ["C", "2i", 0.2671, 0.7705, 0.6141], ["C", "2i", 0.3391, 0.4713, 0.074], ["C", "2i", 0.4505, 0.3981, 0.9397], ["P", "2i", 0.3407, 0.8951, 0.6903], ["P", "2i", 0.3624, 0.764, 0.4215], ["O", "2i", 0.0764, 0.4345, 0.6512], ["O", "2i", 0.1581, 0.3663, 0.3855], ["O", "2i", 0.2298, 0.073, 0.6675], ["O", "2i", 0.2772, 0.678, 0.3704], ["O", "2i", 0.3146, 0.8263, 0.847], ["O", "2i", 0.3192, 0.9481, 0.3502], ["O", "2i", 0.3153, 0.61, 0.6895], ["O", "2i", 0.4463, 0.3173, 0.6], ["O", "2i", 0.4702, 0.1323, 0.3826]], "relaxed_in": "r²SCAN+rVV10", "starting_structure": "a measured one from the Crystallography Open Database"}, "values": {"mean_charges_e": {"N": -1.28, "H": 0.28, "Zn": 1.42, "C": 0.5, "P": 3.63, "O": -1.42}, "charges_of_unlike_sites_e": {"N1": -1.33, "N2": -1.38, "N3": -1.13, "H1": 0.15, "H2": 0.1, "H3": 0.08, "H4": 0.2, "H5": 0.16, "H6": 0.58, "H7": 0.07, "H8": 0.12, "H9": 0.63, "H10": 0.09, "H11": 0.67, "H12": 0.53, "H13": 0.08, "H14": 0.51, "C1": 0.39, "C2": 1.74, "C3": 0.34, "C4": 1.12, "C5": 0.4, "C6": -0.6, "C7": 0.28, "C8": 0.29, "O1": -1.25, "O2": -1.25, "O3": -1.52, "O4": -1.53, "O5": -1.53, "O6": -1.48, "O7": -1.18, "O8": -1.52, "O9": -1.53}, "mean_basin_volumes_Å3": {"N": 11.6, "H": 4.4, "Zn": 10.0, "C": 8.4, "P": 3.5, "O": 16.3}}, "ground_state": {"method": "r²SCAN+rVV10", "program": "our DFT code", "energy_above_hull_meV_per_atom": 198, "magnetic_order": "none"}, "notes_on_the_results": {"notes": ["The basins leave out 4% of the cell, where the density is under 0.001 electrons per bohr³."]}, "run_times": {"this_property": ["Our DFT code, r²SCAN+rVV10 single point with Bader charges (74 atoms, 80 k-points): 54 s on 16 vCPUs (AMD EPYC)."]}}